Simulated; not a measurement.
{"formula": "BiSc6Se4", "space_group": "Cmcm", "property": "band gap", "method": {"name": "HSE06, without phonons or spin–orbit coupling", "program": "dft", "known_error": "In our tests HSE06 closed several narrow gaps, of up to 0.3 eV, and an optical one of 0.75 eV. A zero can also be false where the real crystal has a lower symmetry."}, "notes": ["The calculation keeps the crystal's symmetry, so it could miss a gap that needs orbitals or charges to order, or atoms to pair."], "structure": {"cell": {"a": 3.88, "b": 12.627, "c": 19.507}, "sites": [["Bi", "4c", 0, 0.1736, 0.25], ["Sc", "4a", 0, 0, 0], ["Sc", "4c", 0, 0.8507, 0.25], ["Sc", "8f", 0, 0.2681, 0.0958], ["Sc", "8f", 0, 0.453, 0.6633], ["Se", "8f", 0, 0.0877, 0.6232], ["Se", "8f", 0, 0.3586, 0.5387]], "relaxed_in": "r²SCAN", "starting_structure": "a calculated one from the Alexandria database"}, "values": {"band_gap_eV": 0.0, "band_gap_with_spin_orbit_eV": null}, "ground_state": {"method": "r²SCAN", "program": "dft", "energy_above_hull_meV_per_atom": 45, "band_gap_eV": 0.0, "band_gap_with_spin_orbit_eV": 0.0, "magnetic_order": "none"}, "notes_on_the_results": {"notes": ["HSE06 with spin–orbit coupling wasn't run, since so plain a metal would have no gap with it either."]}, "run_times": {"this_property": ["HSE06 single point with band energies (22 atoms, 54 k-points, bands at 11 k-points): 70 s on 32 vCPUs (AMD EPYC)."]}}